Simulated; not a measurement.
{"material": "K₀.₅Na₀.₅Ta₀.₅Nb₀.₅O₃/K₀.₅Na₀.₅NbO₃ on K₀.₅Na₀.₅Ta₀.₅Nb₀.₅O₃(001)", "family": "junctions of perovskite oxides", "design": {"substrate": "K0.5Na0.5Ta0.5Nb0.5O3", "face": "001", "first": "K0.5Na0.5Ta0.5Nb0.5O3", "second": "K0.5Na0.5NbO3"}, "junction": "K₀.₅Na₀.₅Ta₀.₅Nb₀.₅O₃/K₀.₅Na₀.₅NbO₃ on K₀.₅Na₀.₅Ta₀.₅Nb₀.₅O₃(001)", "structure": "perovskite", "substrate": "K₀.₅Na₀.₅Ta₀.₅Nb₀.₅O₃", "face": "(001)", "method": {"program": "dft", "version": "0.2.0 for most permittivities and relaxations of superlattices", "settings": "PAW at 520 eV. Each layer is relaxed in r²SCAN as a strained bulk crystal. Its band edges are those of a dielectric-dependent hybrid, which is PBE0 with its share of exact exchange set once to the inverse of the layer's electronic permittivity in r²SCAN. r²SCAN adds the shifts from a finer k-mesh and from spin–orbit coupling. The potentials at the atoms of an r²SCAN superlattice line up the two layers, whose middles are held while the interfaces relax, and the barriers are the mean of its two interfaces'."}, "check_against_measurements": {"summary": "The barrier for holes was compared with five measured junctions (Schafranek et al., 2011; Treske et al., 2015; Baniecki et al., 2017; Kim et al., 2019; Hoffmann et al., 2026), which are too few for a verdict. Two of the five are photoemission values that their authors think 0.3 and 0.4 eV too small, and two more junctions were left out since laboratories disagree. Its mean error was 0.58 eV in a value, more than the measured values' mean size of 0.34 eV, and 0.43 eV in a change between two junctions, which beats predicting no change (0.73 eV) only through one of the five. Two barriers calculated as 1.1 eV were measured as 0.16 and 0.30 eV, and one calculated as −0.54 eV as 0.15 eV. HSE06, which hadn't been chosen beforehand, did better on the same five, with 0.37 eV in a value and 0.16 eV in a change. The barrier for electrons did worse than predicting no change, with a mean error of 1.2 eV on six junctions, whose values were derived from valence offsets and gaps, or from tunnelling fits that their authors call underestimates (Kim et al., 2017 and 2019; Cho et al., 2021). Alloys and the gaps are unchecked.", "properties": {"barrier for holes": {"bar": "missed, with too few cases, an error in a change of 0.43 eV, against a bar of 0.35 and 0.73 for predicting no change, and an error in a value of 0.58 eV, against a bar of 0.17", "least_change_taken_as_resolved": "0.75 eV"}}, "failed": {"barrier for electrons": "an error in a change of 0.83 eV, against a bar of 0.13 and 0.27 for predicting no change"}}, "warnings": "An alloy is one small ordered cell, the interfaces are undoped, and the atoms don't vibrate. Whether a layer could be grown, or would relax its strain, separate or take another structure, is untested. Each bulk layer keeps a centre of inversion, so a ferroelectric is calculated unpolarised. The superlattice's free planes can polarise. In five junctions with a titanate, barring their moves in the plane changed the r²SCAN line-up by up to 0.05 eV. Relaxed in the DFT code's r²SCAN, eleven alloys' lattice constants lay from 0.1% below to 0.8% above the interpolated ones, so an alloy's strains can be out by that much. Two B cations in equal amounts are in rock-salt order, whose gap may be far from a random alloy's. The layers share an AO plane at one interface and a BO₂ plane at the other, and the barriers are the mean of the two. Those planes leave no charge even where the cations' valences differ, so any electron gas is left out.", "definitions": "The barrier for electrons is the second layer's conduction edge less the first's, and that for holes is the first's valence edge less the second's. Of the four methods, the last is the result, and the only one that the check against measurements speaks of. The substrate only sets the lattice in the plane. Strain is positive under tension, against a lattice that in an alloy is interpolated linearly between calculated ones.", "barriers_from_the_first_layer_into_the_second_eV": {"r²SCAN": {"electrons": -0.28, "holes": -0.008}, "HSE06": {"electrons": -0.316, "holes": -0.006}, "dielectric-dependent hybrid": {"electrons": -0.346, "holes": -0.086}, "that hybrid with spin–orbit coupling": {"electrons": -0.302, "holes": -0.088}}, "calculated_alignment": "between straddling and staggered, as one barrier is under 0.1 eV", "layers": [{"material": "K₀.₅Na₀.₅Ta₀.₅Nb₀.₅O₃", "is_an_ordered_model_of_an_alloy": true, "strains_along_the_cell_vectors_in_the_plane_percent": [0.0, 0.0], "principal_strains_in_the_plane_percent": [0.0, 0.0], "strain_along_the_growth_percent": 1.02, "mean_bonds_A": {"Ta–O": 1.977, "Nb–O": 1.979}, "mean_B_O_B_angles_degrees": {"in the plane": 174.8, "across the plane": 175.6}, "electronic_permittivity_r2scan": 5.15, "share_of_exact_exchange": 0.194, "orbitals_of_the_edges_r2scan": {"valence": {"O 2p": 0.998}, "conduction": {"O 2p": 0.007, "Ta 5d": 0.426, "Nb 4d": 0.567}}, "gap_eV": {"r²SCAN": 2.35, "HSE06": 3.273, "dielectric-dependent hybrid": 3.536, "that hybrid with spin–orbit coupling": 3.46}, "structure_before_relaxing_A": {"symbols": ["O", "O", "O", "O", "O", "O", "O", "O", "O", "O", "O", "O", "Ta", "Nb", "Nb", "Ta", "K", "Na", "K", "Na"], "cell": [[5.569, 0.0, 0.0], [0.0, 5.569, 0.0], [0.0, 0.0, 7.876]], "positions": [[1.253025, 1.531475, -0.196894], [4.037525, 1.253025, 0.196894], [1.531475, 4.315975, -0.196894], [4.315975, 4.037525, 0.196894], [0.278459, 0.0, 1.969], [2.506041, 2.7845, 1.969], [1.253025, 1.531475, 4.134894], [4.037525, 1.253025, 3.741106], [1.531475, 4.315975, 4.134894], [4.315975, 4.037525, 3.741106], [-0.278459, 0.0, 5.907], [3.062959, 2.7845, 5.907], [0.0, 0.0, 0.0], [2.7845, 2.7845, 0.0], [0.0, 0.0, 3.938], [2.7845, 2.7845, 3.938], [2.7845, 0.0, 1.969], [0.0, 2.7845, 1.969], [2.7845, 0.0, 5.907], [0.0, 2.7845, 5.907]]}, "structure_after_relaxing_A": {"symbols": ["O", "O", "O", "O", "O", "O", "O", "O", "O", "O", "O", "O", "Ta", "Nb", "Nb", "Ta", "K", "Na", "K", "Na"], "cell": [[5.569, 0.0, 0.0], [0.0, 5.569, 0.0], [-7e-05, 5.1e-05, 7.956155]], "positions": [[1.326233, 1.457731, 7.881082], [4.135603, 1.351394, 0.002567], [1.433328, 4.217657, 7.953588], [4.242698, 4.11132, 0.075073], [0.044171, 0.060687, 1.986598], [2.71957, 2.743619, 1.991579], [1.32554, 1.459471, 4.05317], [4.134628, 1.349906, 3.975309], [1.434302, 4.219145, 3.980846], [4.24339, 4.10958, 3.902986], [5.524759, -0.060636, 5.969557], [2.849361, 2.825432, 5.964576], [-0.0, -0.0, 0.0], [2.7845, 2.7845, 0.0], [-3.5e-05, 2.5e-05, 3.978078], [2.784465, 2.784525, 3.978078], [2.789769, -0.005337, 1.988894], [0.01117, 2.773623, 1.9895], [2.779162, 0.005388, 5.967261], [-0.01124, 2.795428, 5.966656]]}}, {"material": "K₀.₅Na₀.₅NbO₃", "is_an_ordered_model_of_an_alloy": true, "strains_along_the_cell_vectors_in_the_plane_percent": [-0.05, -0.05], "principal_strains_in_the_plane_percent": [-0.05, -0.05], "strain_along_the_growth_percent": 0.98, "mean_bonds_A": {"Nb–O": 1.98}, "mean_B_O_B_angles_degrees": {"in the plane": 172.5, "across the plane": 173.2}, "electronic_permittivity_r2scan": 5.57, "share_of_exact_exchange": 0.18, "orbitals_of_the_edges_r2scan": {"valence": {"O 2p": 0.994, "Nb 4d": 0.005}, "conduction": {"O 2p": 0.007, "Nb 4d": 0.993}}, "gap_eV": {"r²SCAN": 2.062, "HSE06": 2.951, "dielectric-dependent hybrid": 3.104, "that hybrid with spin–orbit coupling": 3.07}, "structure_before_relaxing_A": {"symbols": ["O", "O", "O", "O", "O", "O", "O", "O", "O", "O", "O", "O", "Nb", "Nb", "Nb", "Nb", "K", "Na", "K", "Na"], "cell": [[5.569, 0.0, 0.0], [0.0, 5.569, 0.0], [0.0, 0.0, 7.882547]], "positions": [[1.253025, 1.531475, -0.197064], [4.037525, 1.253025, 0.197064], [1.531475, 4.315975, -0.197064], [4.315975, 4.037525, 0.197064], [0.27845, 0.0, 1.970637], [2.50605, 2.7845, 1.970637], [1.253025, 1.531475, 4.138337], [4.037525, 1.253025, 3.74421], [1.531475, 4.315975, 4.138337], [4.315975, 4.037525, 3.74421], [-0.27845, 0.0, 5.91191], [3.06295, 2.7845, 5.91191], [0.0, 0.0, 0.0], [2.7845, 2.7845, 0.0], [0.0, 0.0, 3.941273], [2.7845, 2.7845, 3.941273], [2.7845, 0.0, 1.970637], [0.0, 2.7845, 1.970637], [2.7845, 0.0, 5.91191], [0.0, 2.7845, 5.91191]]}, "structure_after_relaxing_A": {"symbols": ["O", "O", "O", "O", "O", "O", "O", "O", "O", "O", "O", "O", "Nb", "Nb", "Nb", "Nb", "K", "Na", "K", "Na"], "cell": [[5.569, 0.0, 0.0], [0.0, 5.569, 0.0], [0.0, 0.0, 7.957263]], "positions": [[1.305197, 1.479306, 7.839789], [4.115595, 1.331091, 0.000211], [1.453405, 4.237909, 7.957052], [4.263803, 4.089694, 0.117474], [0.065294, 0.098347, 1.989316], [2.685814, 2.71944, 1.989316], [1.305197, 1.479306, 4.096106], [4.115595, 1.331091, 3.97842], [1.453405, 4.237909, 3.978843], [4.263803, 4.089694, 3.861157], [5.503706, -0.098347, 5.967947], [2.883186, 2.84956, 5.967947], [0.0, 0.0, 0.0], [2.7845, 2.7845, 0.0], [0.0, 0.0, 3.978632], [2.7845, 2.7845, 3.978632], [2.795637, -0.011185, 1.989316], [0.017855, 2.766634, 1.989316], [2.773363, 0.011185, 5.967947], [-0.017855, 2.802366, 5.967947]]}}], "superlattice": {"thicknesses_A": {"K₀.₅Na₀.₅NbO₃": 21.9, "K₀.₅Na₀.₅Ta₀.₅Nb₀.₅O₃": 25.9}, "atoms_held": [1, 3, 6, 8, 11, 14, 17, 20, 23, 26, 29, 31, 34, 36, 39, 42, 45, 48, 51, 53, 56, 59, 63, 66, 70, 73, 76, 79, 82, 85, 89, 92, 95, 98, 102, 105, 108, 111, 115, 118], "structure_before_relaxing_A": {"symbols": ["O", "O", "O", "O", "O", "O", "O", "O", "O", "O", "O", "O", "O", "O", "O", "O", "O", "O", "O", "O", "O", "O", "O", "O", "O", "O", "O", "O", "O", "O", "O", "O", "O", "Nb", "Nb", "Nb", "Nb", "Nb", "Nb", "Nb", "Nb", "Nb", "Nb", "Nb", "K", "K", "K", "Na", "Na", "Na", "K", "K", "Na", "Na", "Na", "O", "O", "O", "O", "O", "O", "O", "O", "O", "O", "O", "O", "O", "O", "O", "O", "O", "O", "O", "O", "O", "O", "O", "O", "O", "O", "O", "O", "O", "O", "O", "O", "O", "O", "O", "O", "O", "O", "O", "Ta", "Ta", "Ta", "Nb", "Nb", "Nb", "Nb", "Nb", "Nb", "Nb", "Ta", "Ta", "Ta", "K", "K", "K", "Na", "Na", "Na", "K", "K", "K", "K", "Na", "Na", "Na"], "cell": [[5.569, 0.0, 0.0], [0.0, 5.569, 0.0], [-0.000227, 0.000166, 47.739977]], "positions": [[1.30497, 1.479472, 47.622503], [1.305197, 1.479306, 7.839789], [1.305197, 1.479306, 15.797052], [4.115595, 1.331091, 7.957474], [4.115595, 1.331091, 15.914737], [1.453178, 4.238075, 47.739766], [1.453405, 4.237909, 7.957052], [1.453405, 4.237909, 15.914315], [4.263803, 4.089694, 8.074737], [4.263803, 4.089694, 16.032], [0.065294, 0.098347, 1.989316], [0.065294, 0.098347, 9.946579], [0.065294, 0.098347, 17.903842], [2.685814, 2.71944, 1.989316], [2.685814, 2.71944, 9.946579], [2.685814, 2.71944, 17.903842], [1.305197, 1.479306, 4.096106], [1.305197, 1.479306, 12.053369], [1.305197, 1.479306, 20.010632], [4.115595, 1.331091, 3.97842], [4.115595, 1.331091, 11.935683], [4.115595, 1.331091, 19.892946], [1.453405, 4.237909, 3.978843], [1.453405, 4.237909, 11.936106], [1.453405, 4.237909, 19.893369], [4.263803, 4.089694, 3.861157], [4.263803, 4.089694, 11.81842], [4.263803, 4.089694, 19.775683], [5.503706, 5.470653, 5.967947], [5.503706, 5.470653, 13.92521], [2.883186, 2.84956, 5.967947], [2.883186, 2.84956, 13.92521], [2.883186, 2.84956, 21.882473], [0.0, 0.0, -0.0], [0.0, 5.569, 7.957263], [0.0, 5.569, 15.914526], [2.7845, 2.7845, 7.957263], [2.7845, 2.7845, 15.914526], [0.0, 5.569, 3.978632], [0.0, 5.569, 11.935895], [0.0, 5.569, 19.893158], [2.7845, 2.7845, 3.978632], [2.7845, 2.7845, 11.935895], [2.7845, 2.7845, 19.893158], [2.795637, 5.557815, 1.989316], [2.795637, 5.557815, 9.946579], [2.795637, 5.557815, 17.903842], [0.017855, 2.766634, 1.989316], [0.017855, 2.766634, 9.946579], [0.017855, 2.766634, 17.903842], [2.773363, 0.011185, 5.967947], [2.773363, 0.011185, 13.92521], [5.551145, 2.802366, 5.967947], [5.551145, 2.802366, 13.92521], [5.551145, 2.802366, 21.882473], [1.326285, 1.457693, 23.796439], [1.326215, 1.457744, 31.752594], [1.326145, 1.457795, 39.708749], [4.135585, 1.351407, 23.874079], [4.135515, 1.351458, 31.830234], [4.135445, 1.351509, 39.786389], [4.135603, 1.351394, 0.002567], [1.43338, 4.217619, 23.868945], [1.43331, 4.21767, 31.8251], [1.43324, 4.217721, 39.781255], [4.24268, 4.111333, 23.946585], [4.24261, 4.111384, 31.90274], [4.24254, 4.111435, 39.858895], [4.242698, 4.11132, 0.075073], [0.044153, 0.0607, 25.85811], [0.044083, 0.060751, 33.814265], [0.044013, 0.060802, 41.77042], [2.719552, 2.743632, 25.863091], [2.719482, 2.743683, 33.819246], [2.719412, 2.743734, 41.775401], [1.325522, 1.459484, 27.924682], [1.325452, 1.459535, 35.880837], [1.325382, 1.459586, 43.836992], [4.13461, 1.349919, 27.846821], [4.13454, 1.34997, 35.802976], [4.13447, 1.350021, 43.759131], [1.434284, 4.219158, 27.852358], [1.434214, 4.219209, 35.808513], [1.434144, 4.21926, 43.764668], [4.243372, 4.109593, 27.774498], [4.243302, 4.109644, 35.730653], [4.243232, 4.109695, 43.686808], [5.524811, 5.508326, 21.884914], [5.524741, 5.508377, 29.841069], [5.524671, 5.508428, 37.797224], [5.524601, 5.508479, 45.753379], [2.849343, 2.825445, 29.836088], [2.849273, 2.825496, 37.792243], [2.849203, 2.825547, 45.748398], [-1.8e-05, 5.569013, 23.871512], [-8.8e-05, 5.569064, 31.827667], [-0.000158, 5.569115, 39.783822], [2.784482, 2.784513, 23.871512], [2.784412, 2.784564, 31.827667], [2.784342, 2.784615, 39.783822], [2.7845, 2.7845, -0.0], [-5.3e-05, 5.569038, 27.84959], [-0.000123, 5.569089, 35.805745], [-0.000193, 5.56914, 43.7619], [2.784447, 2.784538, 27.84959], [2.784377, 2.784589, 35.805745], [2.784307, 2.78464, 43.7619], [2.789751, 5.563676, 25.860406], [2.789681, 5.563727, 33.816561], [2.789611, 5.563778, 41.772716], [0.011152, 2.773636, 25.861012], [0.011082, 2.773687, 33.817167], [0.011012, 2.773738, 41.773322], [2.779214, 0.00535, 21.882618], [2.779144, 0.005401, 29.838773], [2.779074, 0.005452, 37.794928], [2.779004, 0.005503, 45.751083], [5.557742, 2.795441, 29.838168], [5.557672, 2.795492, 37.794323], [5.557602, 2.795543, 45.750478]]}, "structure_after_relaxing_A": {"symbols": ["O", "O", "O", "O", "O", "O", "O", "O", "O", "O", "O", "O", "O", "O", "O", "O", "O", "O", "O", "O", "O", "O", "O", "O", "O", "O", "O", "O", "O", "O", "O", "O", "O", "Nb", "Nb", "Nb", "Nb", "Nb", "Nb", "Nb", "Nb", "Nb", "Nb", "Nb", "K", "K", "K", "Na", "Na", "Na", "K", "K", "Na", "Na", "Na", "O", "O", "O", "O", "O", "O", "O", "O", "O", "O", "O", "O", "O", "O", "O", "O", "O", "O", "O", "O", "O", "O", "O", "O", "O", "O", "O", "O", "O", "O", "O", "O", "O", "O", "O", "O", "O", "O", "O", "Ta", "Ta", "Ta", "Nb", "Nb", "Nb", "Nb", "Nb", "Nb", "Nb", "Ta", "Ta", "Ta", "K", "K", "K", "Na", "Na", "Na", "K", "K", "K", "K", "Na", "Na", "Na"], "cell": [[5.569, 0.0, 0.0], [0.0, 5.569, 0.0], [-0.000227, 0.000166, 47.739977]], "positions": [[1.30805, 1.477074, 47.636082], [1.305197, 1.479306, 7.839789], [1.304742, 1.478748, 15.800145], [4.115595, 1.331091, 7.957474], [4.115141, 1.329741, 15.914892], [1.451197, 4.235489, 47.739303], [1.453405, 4.237909, 7.957052], [1.453821, 4.237666, 15.914087], [4.263803, 4.089694, 8.074737], [4.264292, 4.088375, 16.029458], [0.061541, 0.089666, 1.989434], [0.065294, 0.098347, 9.946579], [0.061086, 0.091962, 17.904733], [2.693725, 2.72377, 1.988257], [2.685814, 2.71944, 9.946579], [2.69036, 2.722064, 17.903694], [1.305891, 1.478546, 4.090746], [1.305197, 1.479306, 12.053369], [1.30379, 1.478306, 20.000073], [4.116003, 1.329474, 3.977969], [4.115595, 1.331091, 11.935683], [4.114885, 1.330296, 19.89302], [1.455077, 4.237182, 3.979186], [1.453405, 4.237909, 11.936106], [1.452535, 4.237345, 19.893416], [4.265383, 4.087708, 3.86547], [4.263803, 4.089694, 11.81842], [4.262723, 4.088771, 19.786833], [5.505186, 5.471928, 5.967898], [5.503706, 5.470653, 13.92521], [2.8821, 2.847747, 5.967859], [2.883186, 2.84956, 13.92521], [2.868367, 2.839097, 21.882121], [0.002864, -0.005796, -0.000669], [0.0, 5.569, 7.957263], [-0.000332, 5.567516, 15.914678], [2.7845, 2.7845, 7.957263], [2.78477, 2.783759, 15.914691], [0.000809, 5.566934, 3.978298], [0.0, 5.569, 11.935895], [-0.001359, 5.56604, 19.893754], [2.78593, 2.783319, 3.97871], [2.7845, 2.7845, 11.935895], [2.781691, 2.78096, 19.893953], [2.79614, 5.556768, 1.988573], [2.795637, 5.557815, 9.946579], [2.794526, 5.556939, 17.904232], [0.017643, 2.763177, 1.988738], [0.017855, 2.766634, 9.946579], [0.016213, 2.764387, 17.903915], [2.773911, 0.010603, 5.967835], [2.773363, 0.011185, 13.92521], [5.551695, 2.801632, 5.967789], [5.551145, 2.802366, 13.92521], [5.549918, 2.796424, 21.876718], [1.32169, 1.459518, 23.776733], [1.326215, 1.457744, 31.752594], [1.324447, 1.459679, 39.702226], [4.131506, 1.345688, 23.871917], [4.135515, 1.351458, 31.830234], [4.133781, 1.35004, 39.785836], [4.120048, 1.335464, 0.001122], [1.437096, 4.220038, 23.871017], [1.43331, 4.21767, 31.8251], [1.434945, 4.219488, 39.781955], [4.24655, 4.105216, 23.966716], [4.24261, 4.111384, 31.90274], [4.244349, 4.109708, 39.864517], [4.259868, 4.093963, 0.103357], [0.050154, 0.07272, 25.857855], [0.044083, 0.060751, 33.814265], [0.049986, 0.070392, 41.769627], [2.708664, 2.733844, 25.863668], [2.719482, 2.743683, 33.819246], [2.711291, 2.736313, 41.775374], [1.322642, 1.461172, 27.934147], [1.325452, 1.459535, 35.880837], [1.323021, 1.461876, 43.853527], [4.131897, 1.347923, 27.847721], [4.13454, 1.34997, 35.802976], [4.132266, 1.345657, 43.760263], [1.434951, 4.220717, 27.851246], [1.434214, 4.219209, 35.808513], [1.438635, 4.221442, 43.76316], [4.244241, 4.107561, 27.765652], [4.243302, 4.109644, 35.730653], [4.247456, 4.10502, 43.669166], [5.511595, 5.482947, 21.884568], [5.522649, 5.504728, 29.840867], [5.524671, 5.508428, 37.797224], [5.514182, 5.487492, 45.751119], [2.851793, 2.827863, 29.836201], [2.849273, 2.825496, 37.792243], [2.868195, 2.837857, 45.74827], [-0.002262, 5.565661, 23.871995], [-8.8e-05, 5.569064, 31.827667], [0.00026, 5.569734, 39.783626], [2.782895, 2.78266, 23.872266], [2.784412, 2.784564, 31.827667], [2.783658, 2.783985, 39.783852], [2.785494, 2.777826, -0.00037], [-0.000509, 5.569593, 27.849568], [-0.000123, 5.569089, 35.805745], [0.000424, 5.566831, 43.76063], [2.782993, 2.78391, 27.84973], [2.784377, 2.784589, 35.805745], [2.785855, 2.783628, 43.761572], [2.790371, 5.560934, 25.860981], [2.789681, 5.563727, 33.816561], [2.791762, 5.561408, 41.77214], [0.010325, 2.770137, 25.859845], [0.011082, 2.773687, 33.817167], [0.012788, 2.771034, 41.773114], [2.774552, 0.007047, 21.881426], [2.778004, 0.006063, 29.83918], [2.779074, 0.005452, 37.794928], [2.776994, 0.007019, 45.75239], [5.556474, 2.796412, 29.838343], [5.557672, 2.795492, 37.794323], [5.55262, 2.795103, 45.755425]]}}, "run_times": ["r²SCAN relaxation of a strained layer in the DFT code, 4 runs (20 atoms): 39 to 97 s each on 16 vCPUs (AMD EPYC, Intel Xeon).", "r²SCAN bands and permittivity of a strained layer in the DFT code, 2 runs (20 atoms): 87 to 133 s each on 16 vCPUs (AMD EPYC, Intel Xeon).", "r²SCAN, HSE06, dielectric-dependent hybrid and spin–orbit levels of a strained layer in the DFT code, 2 runs (20 atoms): 115 to 118 s each on 16 vCPUs (AMD EPYC).", "r²SCAN relaxation of the superlattice (120 atoms): 138 s on 16 vCPUs (AMD EPYC)."]}